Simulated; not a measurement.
{"material": "amorphous Si₄₁Al₃₈Ca₂₁ oxide", "nominal_atomic_percent": {"Al": 14.62, "Ca": 8.08, "O": 61.54, "Si": 15.77}, "how_its_cells_were_made": "The learned potential PET-MAD-S 1.6 cooled 6 melts of about 98 atoms (starting temperature 3600 to 4300 K) at 80 to 95 K/ps, with its pressure corrected to DFT's, to 45% of their starting temperature, and then to 300 K in a few ps. VASP, in r²SCAN+rVV10 without spin, then relaxed each glass's atoms and volume at 0 K. Springs kept the hot anions from pairing. So fast a quench leaves more disorder than a real glass has, and the composition may really crystallise or unmix.", "cell": "Number 6 of 6. One cell's values scatter about the glass's.", "atoms_in_the_cell": {"Al": 14, "Ca": 8, "O": 59, "Si": 15}, "structure": {"method": "A learned potential's quench, last relaxed in r²SCAN+rVV10 by our DFT code.", "cubic_cell_side_angstrom": 10.518, "positions_angstrom": {"Al": [[0.4, 1.66, 6.54], [10.32, 4.67, 7.58], [7.43, 9.82, 4.87], [1.79, 9.86, 5.79], [6.24, 7.5, 2.93], [7.87, 4.66, 9.51], [5.4, 6.14, 8.38], [10.4, 9.66, 10.45], [6.34, 2.17, 9.02], [2.7, 6.96, 9.92], [3.98, 3.08, 2.18], [2.69, 4.41, 7.14], [9.33, 1.67, 8.6], [1.03, 5.23, 1.66]], "Ca": [[0.54, 0.23, 2.97], [1.66, 2.2, 10.15], [4.05, 9.38, 3.98], [3.6, 1.16, 7.59], [6.39, 9.58, 8.41], [7.62, 6.98, 6.4], [6.9, 4.17, 2.04], [0.95, 7.2, 5.06]], "O": [[2.21, 5.64, 2.98], [1.56, 0.53, 7.17], [3.17, 8.47, 0.16], [4.48, 4.78, 7.21], [6.33, 8.07, 1.32], [5.98, 1.49, 7.43], [3.92, 5.33, 4.9], [1.41, 10.37, 0.72], [0.49, 3.47, 1.44], [2.8, 3.57, 8.71], [9.02, 4.75, 6.45], [5.15, 2.95, 5.38], [4.38, 9.6, 7.68], [8.71, 10.36, 3.78], [9.6, 5.54, 9.03], [8.66, 4.35, 3.87], [0.05, 2.89, 7.84], [4.7, 4.62, 2.6], [9.22, 7.87, 7.86], [7.69, 2.59, 5.61], [3.27, 0.68, 9.74], [4.2, 10.45, 1.48], [0.82, 1.71, 4.81], [8.53, 3.87, 0.53], [6.82, 5.57, 0.23], [0.35, 8.05, 9.89], [2.92, 7.31, 8.22], [6.01, 7.61, 9.32], [1.63, 9.32, 4.05], [2.94, 8.42, 5.9], [7.94, 2.79, 8.81], [10.11, 5.98, 2.33], [9.26, 6.87, 4.7], [1.68, 5.81, 0.19], [2.59, 3.02, 6.07], [7.44, 6.24, 2.87], [4.48, 7.18, 3.14], [2.87, 2.42, 3.31], [6.15, 0.77, 10.11], [1.25, 5.35, 6.91], [8.89, 1.84, 2.12], [4.16, 5.68, 9.73], [3.19, 0.61, 5.21], [9.47, 10.2, 8.93], [5.31, 3.38, 9.6], [5.21, 7.25, 6.94], [9.38, 9.93, 1.33], [0.17, 9.14, 6.28], [8.43, 7.54, 10.34], [9.99, 1.79, 10.27], [5.46, 2.23, 1.78], [6.17, 0.53, 4.98], [6.97, 5.39, 8.16], [3.23, 3.47, 0.67], [7.92, 9.41, 6.54], [6.62, 5.02, 5.39], [9.4, 0.84, 6.94], [6.81, 0.09, 2.01], [6.48, 8.5, 4.32]], "Si": [[9.61, 7.21, 9.29], [5.61, 0.74, 1.14], [9.46, 9.56, 7.27], [8.95, 5.98, 3.42], [6.85, 7.18, 0.12], [8.06, 4.14, 5.36], [6.26, 1.85, 5.85], [3.89, 4.08, 9.84], [5.08, 4.56, 5.71], [8.38, 0.26, 2.25], [3.77, 5.75, 3.32], [3.86, 8.15, 7.22], [3.02, 10.04, 0.3], [9.61, 2.8, 0.98], [2.46, 2.01, 4.8]]}}, "density": {"method": "The volume that VASP's r²SCAN+rVV10 gave after the learned potential's quench.", "known_error": "It was 4% from the measured density (root mean square) in 45 oxide glasses and dense films.", "g_per_cm3": 2.94}, "thermal_conductivity": {"method": "Calculated by the harmonic theory of Allen and Feldman, in r²SCAN+rVV10 without spin, by our plane-wave PAW DFT code. That relaxed the cell's atoms again at its volume, to 0.003 eV/Å, and found its force constants by perturbation theory, at 500 eV and Γ. They were interpolated to 4×4×4 wavevectors, with the long-ranged forces of the Born charges. A mode's diffusivity sums its couplings to the others by the heat flux, and we gave that sum's delta function a Gaussian's standard deviation of 1.5 meV, which is four spacings of the lower half of the modes. The modes have Bose–Einstein statistics, and the structure is frozen at every temperature. Anharmonicity, the long free paths of sound waves, any electrons' heat and a film's interfaces are left out.", "known_error": "It usually reads low, and it failed its check on films. For about 55 bulk oxide glasses at room temperature, it gave a median 0.8 of the measured value, and 0.65 to 1.1 for eight in ten. About a quarter of those were measured as diffusivities, which we multiplied by our own heat capacities. For 19 oxide and nitride films the median was 0.8 too, but that range was 0.5 to 1.6, and it predicted the changes between one laboratory's films no better than assuming none. In–Zn and In–Ga–Zn oxides read 0.45 to 0.75, and no oxide of Hf or Zr could be checked. Other temperatures are nearly unchecked, and the cold values can be much lower still, as Si₃N₄'s was at 100 K.", "at_300_k_w_per_m_k": 1.07, "along_x_y_and_z_at_300_k_w_per_m_k": [1.15, 1.05, 0.992], "by_temperature_w_per_m_k": {"100 K": 0.491, "150 K": 0.715, "200 K": 0.872, "250 K": 0.984, "300 K": 1.07, "400 K": 1.17, "500 K": 1.24, "600 K": 1.28}}, "dielectric_response": {"method": "Perturbation theory in r²SCAN+rVV10 by our DFT code, on a shifted 2×2×2 mesh, with the ions' part from the harmonic modes at Γ. One soft mode can dominate that part in a cell.", "known_error": "These weren't themselves checked against measurements. In 356 oxide cells both constants were a median 2% above those of a method in VASP, whose static constant erred by about 25% against measured oxides. That one was 1.6 to 1.8 times too high for five of nine films with much La or Zr, and only 0.4 to 0.6 of the four highest measured constants, those of Nb₂O₅, SrTa₂O₆, LaLuO₃ and a bismuth borate.", "electronic_dielectric_constant": 2.7, "static_dielectric_constant": 7.83, "mean_born_charges_e": {"Al": 2.76, "Ca": 2.38, "O": -1.78, "Si": 3.16}}, "run_times": ["r²SCAN+rVV10 relaxation, perturbation theory with a field and Allen–Feldman sums in our DFT code (96 atoms): 462 s on 16 vCPUs (AMD EPYC)."]}